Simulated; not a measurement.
{"formula": "Ru2HfSi", "space_group": "Fm-3m", "property": "lattice thermal conductivity", "of": {"temperature_K": 300}, "method": {"name": "the phonons' Boltzmann equation with three-phonon, four-phonon and isotope scattering, and wave-like tunnelling between branches, on forces from r²SCAN", "program": "The DFT code, phono3py 4.13 and FourPhonon 1.3, with our own scripts for the force constants", "known_error": "In our test of r²SCAN near 300 K on 44 crystals that are bonded in three dimensions, it lay typically 13% above single crystals' measured values and 50% above polycrystals', and one in ten was off by a factor of 2."}, "notes": ["The conductivity is a mean over directions, for the perfect lattice as it is at 0 K, whether or not that survives to this temperature.", "The force constants were fitted to the forces in 72 randomly displaced supercells, with Born charges found by perturbation theory with r²SCAN.", "The strongest bonds set the cubic forces' share, which says little of a loosely held atom.", "The carriers' medians are weighted by the heat that each mode carries, and that of the free path needn't be the product of the other two. These medians follow whichever modes still carry the heat, so more scattering can raise them.", "Branches are counted from the lowest at each wavevector.", "The phonons' mesh has 3,375 wavevectors, and a listed mode's share of the heat is that of all its equivalent wavevectors together. The modes nearest Γ also stand for the longer waves that the mesh misses, so their shares, and those of the lowest frequencies, depend on the mesh.", "Tunnelling between branches is in the conductivity, and is left out of the shares of the heat and of the medians.", "The grains' walls are taken to scatter every phonon.", "The crystal is taken as perfectly ordered, and any mixing of its elements on one kind of site, as in a solid solution, would usually lower the conductivity, and greatly if their masses differ widely.", "Wavevectors q are in the reciprocal axes of the conventional cell.", "The values leave out spin–orbit coupling.", "The remaining notes are on the crystal's structure and ground state.", "In an intermetallic compound, boride, carbide or silicide of a transition metal, the gap in r²SCAN can be too wide as well as too narrow."], "values": {"conductivity_W_per_m_K": 16, "isotopically_pure_conductivity_W_per_m_K": 18, "conductivity_in_100_nm_grains_W_per_m_K": 11, "frequency_below_which_heat_is_carried_in_100_nm_grains_cm-1": {"50%": 125, "90%": 222}, "percent_of_heat_by_the_lowest_three_branches_in_100_nm_grains": 61, "lattice_thermal_diffusivity_mm2_per_s": 6.2, "isochoric_heat_capacity_MJ_per_m3_K": 2.62, "heat_carriers": {"median_free_path_nm": 28, "median_speed_km_per_s": 2.6, "median_lifetime_ps": 11, "percent_of_heat_capacity_that_carries_half_the_heat": 3.6}, "frequency_below_which_heat_is_carried_cm-1": {"50%": 97, "90%": 211}, "percent_of_heat_by_frequency_cm-1": {"0 to 25": 6, "25 to 50": 17, "50 to 75": 13, "75 to 100": 15, "100 to 125": 11, "125 to 150": 6, "150 to 175": 5, "175 to 200": 12, "200 to 225": 8, "225 to 250": 2, "over 250": 5}, "percent_of_heat_by_branch": {"1": 18, "2": 22, "3": 32, "4": 4, "5": 7, "6": 8, "7 to 12": 10}, "modes_that_carry_the_most_heat": [{"branch": 3, "at": "q = (1/15, 1/15, 1/15)", "equivalent_wavevectors": 8, "frequency_cm-1": 36, "speed_km_per_s": 5.6, "lifetime_ps": 74, "percent_of_heat": 4.4}, {"branch": 3, "at": "q = (2/15, 0, 0)", "equivalent_wavevectors": 6, "frequency_cm-1": 43, "speed_km_per_s": 5.8, "lifetime_ps": 94, "percent_of_heat": 4.2}, {"branch": 3, "at": "q = (1/5, 1/15, 1/15)", "equivalent_wavevectors": 24, "frequency_cm-1": 69, "speed_km_per_s": 5.4, "lifetime_ps": 20, "percent_of_heat": 2.5}, {"branch": 1, "at": "q = (1/15, 1/15, 1/15)", "equivalent_wavevectors": 8, "frequency_cm-1": 21, "speed_km_per_s": 3.3, "lifetime_ps": 98, "percent_of_heat": 2.0}, {"branch": 2, "at": "q = (1/15, 1/15, 1/15)", "equivalent_wavevectors": 8, "frequency_cm-1": 21, "speed_km_per_s": 3.3, "lifetime_ps": 98, "percent_of_heat": 2.0}, {"branch": 3, "at": "q = (2/15, 2/15, 0)", "equivalent_wavevectors": 12, "frequency_cm-1": 58, "speed_km_per_s": 5.5, "lifetime_ps": 25, "percent_of_heat": 1.7}, {"branch": 2, "at": "q = (2/15, 2/15, 0)", "equivalent_wavevectors": 12, "frequency_cm-1": 35, "speed_km_per_s": 3.3, "lifetime_ps": 68, "percent_of_heat": 1.6}, {"branch": 3, "at": "q = (1/5, 1/5, 1/15)", "equivalent_wavevectors": 24, "frequency_cm-1": 87, "speed_km_per_s": 5.1, "lifetime_ps": 17, "percent_of_heat": 1.6}], "heat_capacity_weighted_anharmonic_linewidth_percent_of_frequency": 0.56, "cubic_forces_at_classical_thermal_displacements_percent_of_harmonic": 10, "four_phonon_percent_of_heat_carrying_phonons_scattering": 4, "tunnelling_percent_of_conductivity": 1}, "structure": {"cell": {"a": 6.146}, "sites": [["Ru", "8c", 0.25, 0.25, 0.25], ["Hf", "4a", 0, 0, 0], ["Si", "4b", 0.5, 0.5, 0.5]], "relaxed_in": "r²SCAN", "starting_structure": "a calculated one from the Open Quantum Materials Database"}, "ground_state": {"method": "r²SCAN", "program": "dft", "energy_above_hull_meV_per_atom": 0, "magnetic_order": "none"}, "notes_on_the_results": {"notes": ["The conductivity would be 5% higher without four-phonon scattering, and 3% lower in the relaxation-time approximation.", "Our own correction for the longest sound waves, which phono3py's mesh samples poorly, gives 7% of the conductivity.", "By the fitted force constants, the lowest optical mode at Γ is 198 cm⁻¹, with 50% of its kinetic energy on Ru and 49% on Hf; and the lowest mode of the waves that double the cell, at L, is 108 cm⁻¹, moving the atoms mostly across the wavevector, with 66% of its kinetic energy on Hf and 34% on Ru. A mode can be low because its atoms are heavy, so these shares needn't show which atom is held most loosely.", "A separate calculation of its harmonic spectrum, by frozen waves, found no imaginary mode at its own wavevectors."]}, "run_times": {"this_property": ["Drawing of randomly displaced supercells: 1 s on 4 vCPUs (AMD EPYC).", "r²SCAN single point, 70 runs: from 8 s (24 atoms, 48 k-points) to 46 s (32 atoms, 96 k-points) on 16 vCPUs (AMD EPYC), summing to 24 min.", "r²SCAN single point, 6 runs (16 atoms): from 26 s to 29 s (both of those: 72 k-points) on 4 vCPUs (AMD EPYC), summing to 2.7 min.", "r²SCAN DFPT permittivity and Born charges with their ground state (4 atoms, 9×9×9 k-mesh, 14×14×14 k-mesh for the density and further k-points of its own for the field's response): 36 s on 4 vCPUs (AMD EPYC).", "phono3py and FourPhonon, phonon Boltzmann transport with three-phonon scattering and randomly sampled four-phonon processes, after a fit of force constants to given forces (4 atoms, 3,375 three-phonon q-points): 1.8 min on 16 vCPUs (AMD EPYC).", "Together these used 7.0 vCPU-hours."]}}